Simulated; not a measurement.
{"reaction": "BiMe2(NH2) → BiMe2 + NH2", "what": "Loss of NH2 from amidodimethylbismuth as a radical, in the gas", "ligands": {"Me": "methyl", "NH2": "amido"}, "about": "Each species is calculated as one uncharged molecule in vacuum, in its lowest form found, whatever its form in a real solid, liquid or vapour. Molecules are chosen to fill series, and some have never been made.", "series": ["Loss of NH2 from MMe2(NH2) as a radical, in the gas", "Loss of X from BiMe2X as a radical, in the gas", "Loss of NH2 from Bi(NH2)Z2 as a radical, in the gas"], "method": {"program": "The DFT code, in Gaussian basis sets, with all electrons and scalar relativity (X2C).", "structures": "Shapes, conformers and spins were searched with the learned potential OrbMol-v2. The lowest few of each spin were then relaxed in PBE0-D3(BJ), which also gave the harmonic vibrations. That used x2c-TZVPPall on C and H, and the energies' basis on other atoms.", "energies": "Single points on those structures, each with a search for lower electronic states, in x2c-TZVPPall (quadruple zeta from K on) with added diffuse functions, and with no counterpoise correction. Open shells are unrestricted, and so is a singlet where that lowers it. Each species has the spin that is lowest in ωB97M-V, which is the main method. ωB97M(2) is a double hybrid.", "CCSD(T)": "On restricted Hartree–Fock orbitals, in x2c-TZVPPall, plus MP2's change on going to x2c-QZVPPall with added diffuse functions. Hf to Hg instead have cc-pwCVTZ-PP and cc-pwCVQZ-PP, with core potentials. The valence is correlated, with any shells just under it, and the rest is frozen. It isn't extrapolated to a complete basis.", "thermal_terms": "An ideal gas at 1 bar, of rigid rotors with PBE0-D3(BJ)'s unscaled harmonic vibrations. The entropy of modes under about 100 cm⁻¹ is damped by Grimme's formula. Only one conformer counts, so entropies and free energies of floppy molecules are rough. All the methods share these terms, and the spin–orbit shift.", "charges_and_bond_orders": "Intrinsic charges and spin populations come from the DFT code's own form of intrinsic atomic orbitals, and bond orders are Wiberg–Mayer indices in similar orbitals.", "spin_orbit_coupling": "Its shift is that of self-consistent two-component PBE0, in a triple-zeta basis with spin–orbit core potentials on heavy atoms. A light degenerate radical has its first-order lowering instead, and a free F, Cl or Br atom has its hydride's shift plus that lowering (an atom's from the DFT code's built-in PBE atom)."}, "check_against_measurements": "This reaction counts as unchecked, as the check had too few cases like it. On 36 measured main-group bond enthalpies (nearly all to H, halogens or alkyls, and none of them to Ga or In), ωB97M-V is off by a mean of 10 kJ/mol (3.1%), and passes the marks that were set beforehand.", "check_of_the_search": "Of 139 random reactions that were searched again, with 2.5 times the effort and other random starts, 0 of 263 species and 2 of 32 saddles came out over 4 kJ/mol lower. The largest fall in a barrier was 41 kJ/mol (13%). The reaction enthalpies moved by a mean of 0.1 kJ/mol (0.04%). That leaves out 1 whose repeat hadn't ended.", "products_less_reactants": {"enthalpy_at_298_K_kJ_per_mol": {"ωB97M-V": 232.6, "PBE0-D3(BJ)": 228.1, "r²SCAN-D4": 220.7, "ωB97M(2)": 239.8, "CCSD(T)": 233.2}, "agreement": "The 5 values agree on its sign. They span 19 kJ/mol, or 8% of ωB97M-V's.", "its_parts_kJ_per_mol": {"ωB97M-V electronic energy": 255.6, "spin–orbit shift": -10.1, "PBE0-D3(BJ) zero-point energy": -16.8, "heating to 298 K": 4.0}, "PBE0-D3(BJ)_entropy_at_298_K_J_per_mol_K": 146, "ωB97M-V_Gibbs_energy_at_1_bar_kJ_per_mol": {"298 K": 189, "500 K": 159, "700 K": 130}, "D3(BJ)_dispersion's_part_of_PBE0's_value_kJ_per_mol": 6.8}, "the_broken_bond_in_PBE0-D3(BJ)": {"ligand": "NH2", "distances_Å": {"Bi–N": 2.149}, "bond_order": 0.88, "relaxed_force_constant_N_per_m": 208, "ligand's_intrinsic_charge_e": -0.38, "ligand's_Bader_charge_e": -0.49, "electronic_energy_to_part_the_unrelaxed_fragments_kJ_per_mol": 252, "their_relaxation_afterwards_kJ_per_mol": {"the rest": -1, "the ligand": -1}}, "ceilings_on_the_rate": {"method": "A rough ceiling, as no path was searched: the equilibrium constant, times the rate at which the two products would rejoin if every collision of hard spheres 5 Å across did so, and at most kT/h. A barrier to rejoining, a change of spin or the need to line up makes the real rate lower, perhaps by powers of ten. It's the forward rate alone, in the high-pressure limit, so a small molecule at a reactor's pressure can be far slower, and a surface far faster. The rates aren't checked against measurements, and an error of 10 kJ/mol changes one 8-fold at 300 °C. The methods share their entropies, whose error can be tenfold too, and isn't in the spread.", "200 °C": {"log10_of_the_rate_per_s": {"ωB97M-V": -8.0, "PBE0-D3(BJ)": -7.5, "r²SCAN-D4": -6.7, "ωB97M(2)": -8.8, "CCSD(T)": -8.1}, "spread_across_methods_in_powers_of_ten": 2.1, "in_ωB97M-V": {"set_by": "the products' parting", "ΔH_kJ_per_mol": 232, "log10_of_the_prefactor_of_exp(−ΔH/RT)_per_s": 17.5}}, "300 °C": {"log10_of_the_rate_per_s": {"ωB97M-V": -3.6, "PBE0-D3(BJ)": -3.2, "r²SCAN-D4": -2.5, "ωB97M(2)": -4.2, "CCSD(T)": -3.7}, "spread_across_methods_in_powers_of_ten": 1.7, "in_ωB97M-V": {"set_by": "the products' parting", "ΔH_kJ_per_mol": 231, "log10_of_the_prefactor_of_exp(−ΔH/RT)_per_s": 17.4}}, "400 °C": {"log10_of_the_rate_per_s": {"ωB97M-V": -0.5, "PBE0-D3(BJ)": -0.1, "r²SCAN-D4": 0.4, "ωB97M(2)": -1.1, "CCSD(T)": -0.5}, "spread_across_methods_in_powers_of_ten": 1.5, "in_ωB97M-V": {"set_by": "the products' parting", "ΔH_kJ_per_mol": 230, "log10_of_the_prefactor_of_exp(−ΔH/RT)_per_s": 17.3}}}, "species": [{"species": "BiMe2(NH2)", "name": "amidodimethylbismuth", "formula": "C2H8BiN", "spin": "singlet", "starts_relaxed": {"by the learned potential": 24, "by DFT, until clearly higher": 2}, "in_PBE0-D3(BJ)": {"bonds_to_the_centre": [{"ligand": "Me", "count": 1, "distances_Å": {"Bi–C": 2.24}, "bond_order": 0.94, "relaxed_force_constant_N_per_m": 188, "ligand's_intrinsic_charge_e": -0.24}, {"ligand": "Me", "count": 1, "distances_Å": {"Bi–C": 2.255}, "bond_order": 0.92, "relaxed_force_constant_N_per_m": 176, "ligand's_intrinsic_charge_e": -0.26}, {"ligand": "NH2", "count": 1, "distances_Å": {"Bi–N": 2.149}, "bond_order": 0.88, "relaxed_force_constant_N_per_m": 208, "ligand's_intrinsic_charge_e": -0.38}], "angles_degrees": {"C–Bi–C": [92], "C–Bi–N": [92, 97]}, "centre's_charge_e": {"intrinsic": 0.88, "Bader": 1.13}, "dipole_moment_D": 1.4, "highest_filled_level_eV": -6.76, "orbital_gap_eV": 6.3, "zero_point_energy_kJ_per_mol": 253.4, "entropy_at_298_K_J_per_mol_K": 381, "strongest_harmonic_infrared_bands_[cm⁻¹,km/mol]": [[474, 32], [486, 26], [506, 70], [649, 39], [3058, 28]], "atoms_Å": "Bi 0.000 0.000 0.000; C -1.449 -0.048 1.707; H -2.458 -0.125 1.302; H -1.356 0.864 2.297; H -1.236 -0.915 2.330; C -1.135 1.653 -1.031; H -2.195 1.401 -1.040; H -0.990 2.589 -0.490; H -0.772 1.766 -2.052; N -0.984 -1.652 -0.961; H -0.457 -1.944 -1.776; H -1.900 -1.375 -1.298"}}, {"species": "BiMe2", "name": "dimethylbismuth", "formula": "C2H6Bi", "spin": "doublet", "⟨S²⟩_in_ωB97M-V": 0.753, "starts_relaxed": {"by the learned potential": 16, "by DFT, until clearly higher": 1}, "in_PBE0-D3(BJ)": {"bonds_to_the_centre": [{"ligand": "Me", "count": 2, "distances_Å": {"Bi–C": 2.253}, "bond_order": 0.97, "relaxed_force_constant_N_per_m": 180, "ligand's_intrinsic_charge_e": -0.23}], "angles_degrees": {"C–Bi–C": [92]}, "centre's_charge_e": {"intrinsic": 0.46, "Bader": 0.62}, "centre's_intrinsic_spin_population": 1.03, "dipole_moment_D": 0.12, "highest_filled_level_eV": -5.34, "orbital_gap_eV": 3.03, "zero_point_energy_kJ_per_mol": 186.1, "entropy_at_298_K_J_per_mol_K": 333, "strongest_harmonic_infrared_bands_[cm⁻¹,km/mol]": [[478, 44], [803, 18], [1453, 11], [3060, 27], [3169, 14]], "atoms_Å": "Bi 0.000 0.000 0.000; C 0.480 -0.952 -1.985; H -0.381 -0.852 -2.646; H 0.712 -2.006 -1.841; H 1.336 -0.442 -2.425; C -0.292 2.024 -0.948; H -1.078 1.960 -1.699; H 0.639 2.332 -1.423; H -0.571 2.747 -0.183"}}, {"species": "NH2", "name": "aminyl radical", "formula": "H2N", "smiles": "[NH2]", "spin": "doublet", "⟨S²⟩_in_ωB97M-V": 0.753}], "run_times": ["search over shapes, conformers and spins, with the learned potential OrbMol-v2, 3 runs (3 to 12 atoms): 13 to 46 s each on 4 vCPUs (AMD EPYC).", "PBE0-D3(BJ) relaxations and vibrations, in the DFT code, 3 runs (3 to 12 atoms): 11 to 266 s each on 4 vCPUs (AMD EPYC).", "single points in four functionals, with PBE0's charges and bond orders, in the DFT code, 3 runs (3 to 12 atoms): 13 to 97 s each on 4 vCPUs (AMD EPYC).", "PBE0 single points without and with spin–orbit coupling, in the DFT code, 3 runs (3 to 12 atoms): 6 to 11 s each on 4 vCPUs (AMD EPYC).", "CCSD(T) in a triple-zeta basis, and MP2 in a quadruple-zeta one, in the DFT code, 2 runs (9 to 12 atoms): 41 to 61 s each on 16 vCPUs (AMD EPYC).", "CCSD(T) in a triple-zeta basis, and MP2 in a quadruple-zeta one, in the DFT code (3 atoms): 6 s on 4 vCPUs (AMD EPYC).", "PBE0-D3(BJ) single points of the two unrelaxed fragments, in the DFT code (9 atoms): 9 s on 4 vCPUs (AMD EPYC)."]}